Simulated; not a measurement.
{"molecule": "PtCp(OH)", "what": "The cross section and rate for the ionisation of (cyclopentadienyl)(hydroxo)platinum by electrons, with its polarisability, in the gas", "formula": "C5H6OPt", "ligands": {"Cp": "cyclopentadienyl", "OH": "hydroxo"}, "about": "Each species is calculated as one molecule in vacuum, in its lowest form found. Molecules are chosen to fill series, and some have never been made.", "series": ["The ions of MCp(OH), in the gas", "The ions of Pt(OH)X, in the gas", "The ions of PtCpX, in the gas", "The ions of PtCp₂₋ₙ(OH)ₙ, in the gas"], "method": {"structure": "The lowest form found of the neutral, a singlet, from starts that the learned potential OrbMol-v2 proposed. It was relaxed in ωB97X-D3(BJ), in PySCF.", "cross_section": "The binary-encounter-Bethe (BEB) model of Kim and Rudd (Phys. Rev. A 50, 3954), a formula with no fitted constant, on the binding and kinetic energies of Hartree–Fock orbitals from PySCF 2.15.1. Those are in def2-TZVP. The level with the largest share (87%) of the orbital that ωB97X-D3(BJ)'s ion lacks is moved to ωB97M-V's vertical ionisation energy, as is any that lies above that, and the others keep Hartree–Fock's energies, which are often too deep. The rates depend strongly on those levels, so they're rougher than the peak. It's the total over all the ions that a collision gives, but leaves out excitation followed by autoionisation. Orbitals of like energies are listed together. Atoms beyond Ne have that basis uncontracted, and SBKJC core potentials, after Huo and Kim (Chem. Phys. Lett. 319, 576). Ionisation from those cores is left out.", "on_G₀W₀'s_levels": "The same sum, on ωB97X-D3(BJ)'s orbitals in that basis, with their binding energies from PySCF's G₀W₀ (density-fitted, by analytic continuation), and with no level moved. Each estimates a band of the photoelectron spectrum, without spin–orbit coupling, though beyond about 20 eV a real band often breaks up into satellites. Levels that DFT puts deeper than 40 eV only keep DFT's energies, and are marked so. A level's make-up is Löwdin's, in the free atoms' orbitals.", "dipole_and_polarisability": "ωB97M-V without its VV10 term, in PySCF, with all electrons in x2c-TZVPPall and diffuse functions. The polarisability is the electronic part alone, from the dipole in small static fields."}, "checks_against_measurements": ["On 1 measured peak cross section of a transition metal's compound, BEB on Hartree–Fock's levels is off by 0.30 Å² (2.0%), but that is too few to judge. BEB on G₀W₀'s levels is off by 9.7%.", "The rates, and the cross sections away from the peak, aren't checked.", "On 23 measured first photoelectron bands of transition metals' compounds (mostly closed shells), G₀W₀ is off by a mean of 0.25 eV (2.6%) and at most 0.7 eV, which passes the limit of 5% that was set beforehand. Their deeper levels aren't checked.", "On 16 measured polarisabilities (of hydrides, halides, three metallocenes and OsO4), ωB97M-V is off by a mean of 0.31 Å³ (3.6%), which passes the limit of 6% that was set beforehand, as do its trends. It had no case like this one, so this counts as unchecked."], "vertical_ionisation_energy_eV": {"ωB97M-V": 8.11, "PBE0-D3(BJ)": 7.98, "r²SCAN-D4": 7.87, "B2GP-PLYP-D3(BJ)": 8.15, "CCSD(T)": 8.25}, "Hartree–Fock_orbitals_[binding_eV,kinetic_eV,electrons]": [[8.5, 40.1, 2, "moved to the ionisation energy"], [10.1, 49.5, 2], [10.6, 48.3, 2], [11.2, 60.5, 2], [11.6, 59.5, 2], [12.1, 61.4, 2], [13.1, 51.8, 2], [14.1, 51.4, 2], [14.8, 35.1, 4], [15.4, 36.8, 4], [16.5, 39.1, 2], [17.8, 45.4, 2], [20.0, 27.4, 2], [20.9, 35.8, 4], [26.3, 40.0, 2], [27.4, 42.8, 2], [32.4, 39.2, 2], [34.3, 72.2, 2], [71.1, 63.9, 6], [121.2, 49.0, 2], [306.6, 435.9, 10], [558.3, 794.5, 2]], "BEB_cross_section_Å²": {"10 eV": 0.362, "12 eV": 1.11, "15 eV": 2.84, "20 eV": 6.42, "30 eV": 11.9, "50 eV": 16.7, "70 eV": 17.9, "100 eV": 17.7, "200 eV": 14.5, "500 eV": 8.68, "1000 eV": 5.32}, "its_peak": {"eV": 80, "Å²": 18.0}, "BEB_rate_coefficient_for_Maxwellian_electrons_m³_per_s": {"kT = 2 eV": {"value": 6.2e-16, "with_the_methods'_highest_and_lowest_ionisation_energies": [5.9e-16, 6.8e-16]}, "kT = 3 eV": {"value": 4.2e-15, "with_the_methods'_highest_and_lowest_ionisation_energies": [4.1e-15, 4.5e-15]}, "kT = 5 eV": {"value": 2.5e-14, "with_the_methods'_highest_and_lowest_ionisation_energies": [2.4e-14, 2.5e-14]}, "kT = 10 eV": {"value": 1.2e-13, "with_the_methods'_highest_and_lowest_ionisation_energies": [1.2e-13, 1.2e-13]}}, "on_G₀W₀'s_levels": {"G₀W₀_levels_[binding_eV,kinetic_eV,electrons,make-up]": [[8.0, 46.1, 2, "41% C 2p, 36% Pt 5d"], [9.0, 51.8, 2, "50% Pt 5d, 23% C 2p"], [9.2, 60.2, 2, "58% Pt 5d, 26% O 2p"], [9.6, 58.8, 2, "60% Pt 5d, 21% O 2p"], [10.1, 53.8, 4, "52% Pt 5d, 26% C 2p"], [12.0, 49.2, 2, "34% Pt 5d, 32% C 2p"], [12.2, 55.6, 2, "47% O 2p, 31% Pt 5d"], [13.6, 35.7, 4, "75% C 2p"], [14.0, 33.9, 2, "77% C 2p"], [14.1, 37.5, 2, "61% C 2p, 23% H 1s"], [15.0, 41.0, 2, "47% C 2p, 23% O 2p"], [16.0, 45.0, 2, "40% O 2p, 26% C 2p"], [18.1, 27.7, 2, "52% C 2p, 28% H 1s"], [18.6, 36.7, 4, "46% C 2p, 26% C 2s"], [22.7, 41.0, 2, "54% C 2s, 28% C 2p"], [23.5, 43.6, 2, "56% C 2s, 29% C 2p"], [27.5, 40.8, 2, "60% C 2s, 24% C 2p"], [29.2, 72.0, 2, "71% O 2s"], [63.0, 64.6, 4, "100% Pt 5p", "DFT's"], [64.0, 64.2, 2, "98% Pt 5p", "DFT's"], [109.2, 50.2, 2, "98% Pt 5s", "DFT's"], [280.6, 435.5, 10, "99% C 1s", "DFT's"], [522.3, 793.9, 2, "100% O 1s", "DFT's"]], "BEB_cross_section_Å²": {"10 eV": 0.589, "12 eV": 1.96, "15 eV": 4.46, "20 eV": 8.92, "30 eV": 15.2, "50 eV": 20.3, "70 eV": 21.4, "100 eV": 20.9, "200 eV": 16.8, "500 eV": 9.98, "1000 eV": 6.08}, "its_peak": {"eV": 74, "Å²": 21.4}, "BEB_rate_coefficient_for_Maxwellian_electrons_m³_per_s": {"kT = 2 eV": 9.8e-16, "kT = 3 eV": 6.4e-15, "kT = 5 eV": 3.5e-14, "kT = 10 eV": 1.6e-13}, "agreement": "Its first level, at 8.03 eV, is 2% below ωB97M-V's vertical ionisation energy without its spin–orbit shift. Its peak is 19% above that on Hartree–Fock's levels, and its rate at kT = 3 eV is 51% above theirs."}, "in_ωB97M-V": {"dipole_moment_D": 3.49, "mean_polarisability_Å³": 13.8}, "atoms_in_ωB97X-D3(BJ)_Å": "Pt 0.000 0.000 0.000; C 2.097 0.903 -1.566; C 2.301 -0.428 -1.478; C 1.961 -0.838 -0.076; C 1.909 0.342 0.735; C 1.622 1.369 -0.222; H 2.167 1.532 -2.454; H 2.573 -1.116 -2.279; H 2.110 -1.848 0.310; H 1.964 0.422 1.820; H 1.454 2.418 0.028; O -1.870 -0.304 -0.249; H -2.127 -0.403 -1.175", "run_times": ["ωB97X-D3(BJ) relaxations of a neutral species, with its vibrations, and its single points in four functionals and with spin–orbit coupling, and its ions at that structure, its Hartree–Fock orbitals and its dipole in small fields, in PySCF (13 atoms): 937 s on 8 vCPUs (AMD EPYC).", "ωB97X-D3(BJ) single points of a neutral and its cation, with the neutral's Hartree–Fock orbitals and G0W0 levels, in PySCF (13 atoms): 74 s on 8 vCPUs (Intel Xeon)."]}